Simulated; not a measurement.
{"formula": "Na3Zn2PtO6", "space_group": "C2/m", "property": "relaxed structure and formation energy", "method": {"name": "r²SCAN", "program": "our DFT code", "known_error": "On oxides and halides in our tests, it missed measured formation enthalpies by 0.07 eV per atom and volumes by 1% on average. Its competing phases and elements may have used any of our builds. Put on one zero, their energies agreed within 0.13 meV per atom in nine of ten, but about one magnetic run in fifty ended in another state."}, "notes": ["A learned potential took the relaxation's first steps, and DFT finished it. No distortion of lower symmetry was looked for, except any that an order of spins or orbitals brings, so the crystal may be unstable against one.", "The values with spin–orbit coupling rest on a further run, with no atom moved and the spins started along c. All the others leave it out. In our tests on six compounds, our DFT code and VASP differed by 0.01 eV per atom on average in the coupling's effect on the formation energy.", "The hull is built from a list of measured and predicted phases of these elements, in the same method. Most of those were relaxed by a learned potential and then loosely by DFT, which in a few left the potential's cell as it was.", "In our tests the cohesive energies of 22 transition metals missed by 0.4 eV per atom on average, and a compound carries its elements' errors in proportion.", "The states at the Fermi level are averaged over about 0.1 eV.", "A label such as Na1 counts that element's sites, in the structure's order.", "The formation energy is relative to bcc Na, hcp Zn, fcc Pt and O₂ molecules.", "Our list of phases has no other structure of this formula, so none was compared.", "Without a U, r²SCAN can turn an insulating oxide or halide with moments into a metal.", "r²SCAN can give a metal moments that are too large, or that the real one lacks, and can choose the wrong order."], "structure": {"cell": {"a": 5.361, "b": 9.275, "c": 5.531, "beta": 109.03}, "sites": [["Na", "2a", 0, 0, 0], ["Na", "4g", 0, 0.329, 0], ["Zn", "4h", 0, 0.1667, 0.5], ["Pt", "2d", 0, 0.5, 0.5], ["O", "4i", 0.2518, 0, 0.7039], ["O", "8j", 0.2269, 0.3412, 0.7056]], "relaxed_in": "r²SCAN", "before_relaxation": {"source": "a calculated one from the Alexandria database", "space_group": "C2/m", "cell": {"a": 5.458, "b": 9.438, "c": 5.623, "beta": 109.13}, "sites": [["Na", "2a", 0, 0, 0], ["Na", "4g", 0, 0.3298, 0], ["Zn", "4h", 0, 0.1668, 0.5], ["Pt", "2d", 0, 0.5, 0.5], ["O", "4i", 0.2525, 0, 0.7027], ["O", "8j", 0.226, 0.3417, 0.7053]]}}, "values": {"formation_energy_eV_per_atom": -1.424, "energy_above_hull_meV_per_atom": 0, "cohesive_energy_eV_per_atom": 3.83, "band_gap_eV": 0.0, "states_at_fermi_level_per_eV_per_atom": 0.42, "unenhanced_sommerfeld_coefficient_mJ_per_K2_per_mol_of_atoms": 1.0, "density_g_per_cm3": 6.27, "volume_Å3_per_atom": 10.83, "magnetic_order": "ferromagnetic", "kind_of_order_is_decided_in_this_method": true, "net_moment_μB_per_formula_unit": 1.0, "formation_energy_with_spin_orbit_eV_per_atom": -1.436, "band_gap_with_spin_orbit_eV": 0.0, "states_at_fermi_level_with_spin_orbit_per_eV_per_atom": 0.53, "dimensions_of_bonding": 3, "is_polar": false, "nearest_neighbours_Å": {"Pt–O": 2.01, "Zn–O": 2.12, "Na–O": 2.33}, "neighbours": {"Na1": "6 O (4 at 2.33 and 2 at 2.44 Å) [NaO₆ octahedron, angles 79 to 101°]", "Na2": "6 O (2 at 2.33, 2 at 2.36 and 2 at 2.39 Å) [NaO₆ octahedron, angles 78 to 99°]", "Zn": "6 O (4 at 2.12 and 2 at 2.13 Å) [ZnO₆ octahedron, angles 80 to 97°]", "Pt": "6 O at 2.01 Å [PtO₆ octahedron, angles 86 to 94°]", "O1": "1 Pt at 2.01 Å, 2 Zn at 2.12 Å and 3 Na (2 at 2.36 and 1 at 2.44 Å)", "O2": "1 Pt at 2.01 Å, 2 Zn at 2.12 and 2.13 Å and 3 Na (2 at 2.33 and 1 at 2.39 Å)"}, "shortest_distances_of_other_pairs_Å": {"Na–Na": 3.05, "Zn–Pt": 3.09, "Zn–Zn": 3.09, "Na–Zn": 3.15, "Na–Pt": 3.16}, "lowest_mixture_of_other_formulas": [{"formula": "Na2PtO3", "space_group": "Fddd", "share_of_atoms": 0.5, "formation_energy_eV_per_atom": -1.335, "structure_is_from": "the Materials Project"}, {"formula": "ZnO", "space_group": "P6_3mc", "share_of_atoms": 0.333, "formation_energy_eV_per_atom": -1.636, "structure_is_from": "the Materials Project"}, {"formula": "Na2O2", "space_group": "P-62m", "share_of_atoms": 0.167, "formation_energy_eV_per_atom": -1.196, "structure_is_from": "the Materials Project"}], "energy_above_that_mixture_meV_per_atom": -12}, "notes_on_the_results": {"notes": ["Through its 6 O, each Na shares edges with 6 Na, 4 Zn and 2 Pt, and corners with 4 Zn and 2 Pt. Through its 6 O, Zn shares edges with 6 Na, 3 Zn and 3 Pt, and corners with 6 Na. Through its 6 O, Pt shares edges with 6 Na and 6 Zn, and corners with 6 Na.", "The relaxed crystal is itself among the listed phases, one from Alexandria.", "Its Fermi level lies about 0.3 eV below a gap of about 2.6 eV, with 1 hole between them for every 12 atoms."]}, "run_times": {"relaxation_and_ground_state": ["The learned potential PET-MAD, first guess at the structure, which DFT may not use (12 atoms): 10 s on 4 vCPUs (AMD EPYC).", "Our DFT code, r²SCAN single point, 2 runs (12 atoms): 16 s (84 k-points, spin-polarised) and 22 s (6×6×6 k-mesh, light settings) on 4 vCPUs (Intel Xeon).", "Our DFT code, r²SCAN single point, 10 runs (spin-polarised): from 9 s (12 atoms, 216 k-points, light settings) to 46 s (24 atoms, 405 k-points) on 16 vCPUs (Intel Xeon), summing to 3.3 min.", "Our DFT code, r²SCAN relaxation (12 atoms, 288 k-points, spin-polarised, 6 steps): 30 s on 16 vCPUs (Intel Xeon).", "Our DFT code, r²SCAN single point with band energies, 2 runs (12 atoms, 810 k-points, spin-polarised): 36 s (bands at 18 k-points) and 44 s (bands at 476 k-points) on 16 vCPUs (Intel Xeon).", "Our DFT code, r²SCAN single point with density of states (12 atoms, 180 k-points, 1,440-point k-mesh for the density of states, spin-polarised): 22 s on 16 vCPUs (Intel Xeon).", "Our DFT code, r²SCAN+SOC single point with density of states (12 atoms, 180 k-points, 1,440-point k-mesh for the density of states): 76 s on 16 vCPUs (Intel Xeon).", "Together these used 1.9 vCPU-hours."]}}